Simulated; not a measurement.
{"material": "amorphous SiO₂/largely crystalline HfO₂ with an oxide layer of 75% Ac and 25% Lu", "family": "dipole layers between amorphous silica and largely crystalline hafnia", "design": {"dopant": "Ac", "codopant": "Lu", "share": 25}, "added_cations_1e14_per_cm2": {"Ac": 5.44, "Lu": 1.81}, "method": "Learned potentials made this structure. NEP89 quenched the two films, and PET-MAD relaxed them, and then, with every mass set to 25 u, melted the middle of the stack at 5000 K, held it at 3200 K for 4.5 ps, cooled it to 1400 K in 9 ps and then to 100 K, and relaxed it. r²SCAN at 500 eV (PAW, Γ point, dipole correction) then relaxed it for up to 12 steps, towards 0.12 eV/Å. Atoms tagged 0 stayed where the potentials put them, and those tagged 2 moved as one body. The undoped stacks' and crystalline oxides' values were calculated beforehand in the DFT code, with the same PAW files. A threshold shift is the vacuum step of a blank, which is the same stack with a layer of HfO₂, less this stack's.", "check_against_measurements": "This method missed its check: for six elements, differences between mean shifts were 0.32 V off, where 0.25 was allowed and predicting no change gives 0.44. That supports a large change's direction, and not its size. The other quantities are unchecked. No measured shift was compared for Ac. No measured shift was compared for Lu.", "limits": "There is no silicon channel, gate metal or fixed charge, and the layer was put at the interface by hand. The potentials have no explicit long-range electrostatics. PET-MAD's energies favour large dipoles more than r²SCAN's do, so it probably exaggerates differences between layers. The slab's free faces can set its gap. The melt's height is fixed by an assumed volume for each oxide, which the added thickness mostly repeats.", "note": "This is one small glass. Its step scatters from glass to glass by 0.6 to 1.2 V, depending on the layer, so only the mean of many is a prediction. A state's shares are as the DFT code divides it among the atoms, and another division would give other shares.", "zero_of_the_shifts": "The blank only adds HfO₂ to HfO₂, which should shift nothing, yet its vacuum step lies 0.26 ± 0.05 V from that of the stack with no layer, for an unknown cause. So the zero of these shifts is unsure by about that much, and those from the blank were mostly more negative than the measured ones.", "threshold_shift_of_all_cells_V": {"mean": -0.499, "standard_error": 0.071, "cells": 128, "mean_from_the_stack_with_no_layer": -0.234}, "r2SCAN": {"vacuum_step_hafnia_less_silica_eV": -1.491, "slab_gap_eV": 3.784, "highest_filled_state_shares": {"O": 0.94, "Si": 0.0, "Hf": 0.04, "Lu": 0.01, "Ac": 0.01}, "lowest_empty_state_shares": {"O": 0.62, "Si": 0.05, "Hf": 0.1, "Lu": 0.07, "Ac": 0.16}, "threshold_shift_V": -0.101, "largest_force_left_eV_per_angstrom": 0.093, "dopants": {"Ac": {"effective_coordination_number": 5.63, "oxygen_bond_angstrom": 2.52, "share_of_its_oxygens_on_Si": 0.47, "share_of_its_oxygens_on_Hf": 0.6}, "Lu": {"effective_coordination_number": 5.43, "oxygen_bond_angstrom": 2.216, "share_of_its_oxygens_on_Si": 0.42, "share_of_its_oxygens_on_Hf": 0.58}}, "Si_O_Si_bridges": 40, "oxygens_on_one_Si": 16, "O_O_bonds": 0}, "structure_from_the_learned_potentials": {"cell_angstrom": [10.5, 10.5, 29.0], "elements": "O O O Si O Si O Si O O O Si Si O Si O Si O O Si O O O Si Si O O O Si Si O Si O Si O Si O Si O Si O O Si O Si O O O O Si O O O O O O O O O O Si O Si O Si O O O O O Si O O O O O Hf O Hf Hf Hf Hf O O O O Hf O O Hf O O Hf O O Hf O O Hf O O O Hf O O O O Hf O Hf Hf O O O Hf O Hf O Hf O Hf O O Hf O O O O O O O O O O Hf Hf O Hf O Hf O O Hf O O Lu O O O O O O Ac Ac Ac O Lu Ac O Ac O O Ac O", "tags": "00010110010111000001011011011100011010101001101101001010110000110101000111112111221121212222221222112111212122122211121211122221211211212212211211111111111111111111", "positions_angstrom": [[5.747, 2.725, 7.388], [1.735, 3.892, 5.42], [0.318, 4.396, 7.566], [6.342, 2.988, 8.922], [6.294, 5.914, 7.249], [3.2, 2.896, 16.584], [0.134, 4.094, 10.015], [0.259, 4.372, 5.939], [9.318, 0.576, 5.158], [9.975, 1.409, 9.712], [5.131, 6.697, 5.153], [9.563, 5.106, 13.876], [0.974, 4.998, 8.944], [1.254, 2.081, 11.412], [8.843, 1.992, 5.818], [10.344, 5.91, 5.536], [7.461, 5.685, 8.351], [9.013, 8.357, 5.798], [1.593, 8.544, 7.522], [6.492, 7.755, 10.525], [6.5, 4.325, 5.198], [8.035, 8.23, 10.839], [9.025, 3.53, 14.147], [5.953, 2.95, 5.8], [1.235, 8.151, 9.082], [0.207, 4.957, 12.711], [3.918, 0.04, 8.385], [0.697, 6.628, 9.124], [8.027, 2.226, 14.023], [4.166, 8.931, 8.762], [9.634, 3.344, 5.328], [9.035, 6.769, 6.0], [1.346, 0.962, 8.191], [10.432, 2.658, 10.669], [10.071, 8.856, 12.628], [6.416, 5.857, 5.619], [0.132, 8.97, 10.062], [2.049, 9.017, 6.04], [7.061, 1.789, 9.851], [10.226, 0.905, 8.221], [6.836, 6.393, 9.659], [4.352, 7.884, 7.492], [3.193, 3.701, 6.148], [2.523, 4.874, 9.275], [7.934, 1.554, 11.202], [0.735, 9.336, 5.182], [2.811, 8.407, 9.699], [2.304, 1.556, 16.682], [9.304, 1.963, 7.387], [9.347, 9.135, 11.194], [8.743, 6.346, 7.573], [9.842, 10.011, 7.495], [8.93, 0.924, 14.368], [4.4, 3.028, 5.235], [5.501, 7.285, 11.678], [3.531, 5.275, 6.629], [5.207, 3.571, 9.867], [9.323, 7.63, 16.083], [7.236, 1.981, 5.483], [2.794, 10.474, 6.147], [9.833, 9.723, 5.894], [7.792, 6.409, 5.045], [2.284, 2.298, 12.641], [9.061, 2.692, 11.545], [3.943, 6.858, 6.255], [8.562, 0.073, 11.324], [7.516, 4.09, 8.668], [6.911, 2.408, 15.171], [2.828, 7.73, 5.442], [3.059, 2.506, 7.27], [2.815, 0.906, 7.5], [5.561, 8.803, 9.601], [2.14, 7.797, 20.319], [6.0, 5.289, 19.452], [1.357, 5.737, 18.629], [9.14, 8.088, 20.27], [0.415, 5.521, 23.525], [7.213, 10.315, 18.558], [7.47, 6.687, 16.048], [0.385, 6.948, 19.893], [2.166, 8.185, 22.42], [7.413, 5.521, 23.525], [5.768, 8.04, 20.1], [0.022, 2.529, 18.279], [7.415, 6.774, 21.941], [2.218, 2.783, 20.312], [9.164, 8.184, 22.423], [4.465, 0.037, 18.395], [7.412, 4.05, 22.137], [5.661, 2.934, 22.427], [0.413, 9.3, 22.137], [9.162, 4.373, 23.952], [7.415, 0.269, 23.531], [7.412, 1.523, 21.949], [9.895, 10.317, 16.893], [0.414, 0.268, 23.531], [5.668, 9.622, 23.952], [2.164, 4.371, 23.955], [3.788, 1.615, 19.615], [0.262, 8.066, 18.179], [7.416, 9.302, 22.134], [5.507, 5.711, 15.805], [4.209, 7.266, 15.624], [6.118, 8.303, 16.101], [5.659, 1.566, 23.903], [9.067, 2.782, 20.323], [2.162, 6.814, 23.893], [9.048, 9.284, 18.405], [5.664, 6.816, 23.895], [3.912, 5.521, 23.523], [9.05, 3.984, 18.473], [3.91, 4.048, 22.135], [9.162, 9.62, 23.955], [9.165, 1.564, 23.903], [1.941, 4.828, 13.979], [10.123, 4.561, 16.926], [7.364, 6.585, 19.847], [2.161, 1.561, 23.906], [0.508, 6.375, 16.821], [5.661, 4.376, 23.949], [5.71, 8.928, 18.248], [5.652, 2.187, 20.216], [2.425, 4.2, 15.963], [2.162, 2.931, 22.43], [0.413, 6.773, 21.94], [3.914, 6.774, 21.94], [2.166, 9.619, 23.95], [3.078, 3.753, 12.483], [9.166, 6.814, 23.897], [9.175, 5.574, 19.679], [7.664, 5.108, 17.231], [0.414, 1.521, 21.948], [2.035, 0.381, 19.383], [1.161, 9.682, 14.85], [9.162, 2.933, 22.429], [0.51, 1.54, 19.878], [3.911, 1.522, 21.948], [5.666, 8.185, 22.421], [9.408, 0.255, 19.733], [3.916, 0.268, 23.53], [3.918, 9.301, 22.136], [8.252, 5.992, 14.221], [7.532, 1.451, 19.774], [0.414, 4.048, 22.138], [7.517, 2.653, 18.146], [9.647, 9.41, 14.823], [0.283, 5.668, 14.89], [2.202, 7.199, 16.16], [7.09, 1.8, 12.667], [4.452, 2.575, 15.598], [3.972, 9.096, 14.674], [3.076, 6.476, 13.735], [5.109, 0.757, 14.299], [0.073, 2.181, 15.937], [3.715, 5.953, 19.527], [7.561, 7.723, 18.132], [6.09, 3.692, 16.798], [2.214, 8.835, 13.037], [3.98, 3.158, 18.041], [2.155, 9.594, 17.299], [1.462, 2.68, 13.983], [3.214, 0.972, 12.836], [4.156, 5.3, 10.807], [4.131, 7.727, 17.688]]}, "structure_after_r2SCAN": {"cell_angstrom": [10.5, 10.5, 29.0], "elements": "O O O Si O Si O Si O O O Si Si O Si O Si O O Si O O O Si Si O O O Si Si O Si O Si O Si O Si O Si O O Si O Si O O O O Si O O O O O O O O O O Si O Si O Si O O O O O Si O O O O O Hf O Hf Hf Hf Hf O O O O Hf O O Hf O O Hf O O Hf O O Hf O O O Hf O O O O Hf O Hf Hf O O O Hf O Hf O Hf O Hf O O Hf O O O O O O O O O O Hf Hf O Hf O Hf O O Hf O O Lu O O O O O O Ac Ac Ac O Lu Ac O Ac O O Ac O", "tags": "00010110010111000001011011011100011010101001101101001010110000110101000111112111221121212222221222112111212122122211121211122221211211212212211211111111111111111111", "positions_angstrom": [[5.747, 2.725, 7.388], [1.735, 3.892, 5.42], [0.318, 4.396, 7.566], [6.326, 2.997, 8.912], [6.294, 5.914, 7.249], [2.911, 2.998, 16.393], [0.134, 4.042, 9.953], [0.259, 4.372, 5.939], [9.318, 0.576, 5.158], [9.95, 1.348, 9.707], [5.131, 6.697, 5.153], [9.322, 5.063, 13.589], [0.986, 4.996, 8.947], [1.168, 2.004, 11.381], [8.843, 1.992, 5.818], [10.344, 5.91, 5.536], [7.461, 5.685, 8.351], [9.013, 8.357, 5.798], [1.593, 8.544, 7.522], [6.504, 7.767, 10.472], [6.5, 4.325, 5.198], [8.071, 8.219, 10.588], [8.829, 3.485, 13.923], [5.953, 2.95, 5.8], [1.241, 8.138, 9.069], [-0.01, 4.9, 12.451], [3.918, 0.04, 8.385], [0.662, 6.634, 9.12], [7.716, 2.282, 13.841], [4.161, 8.934, 8.752], [9.634, 3.344, 5.328], [9.035, 6.769, 6.0], [1.346, 0.962, 8.191], [10.373, 2.637, 10.634], [9.923, 8.823, 12.523], [6.416, 5.857, 5.619], [0.17, 9.007, 10.04], [2.049, 9.017, 6.04], [7.039, 1.718, 9.694], [10.226, 0.905, 8.221], [6.768, 6.365, 9.644], [4.352, 7.884, 7.492], [3.193, 3.701, 6.148], [2.53, 4.933, 9.286], [7.834, 1.54, 11.092], [0.735, 9.336, 5.182], [2.811, 8.401, 9.687], [2.026, 1.676, 16.657], [9.304, 1.963, 7.387], [9.295, 9.15, 11.067], [8.743, 6.346, 7.573], [9.842, 10.011, 7.495], [8.465, 0.89, 14.242], [4.4, 3.028, 5.235], [5.615, 7.376, 11.722], [3.531, 5.275, 6.629], [5.223, 3.562, 9.887], [8.997, 7.596, 15.737], [7.236, 1.981, 5.483], [2.794, 10.474, 6.147], [9.833, 9.723, 5.894], [7.792, 6.409, 5.045], [2.235, 2.322, 12.563], [8.956, 2.682, 11.425], [3.943, 6.858, 6.255], [8.473, 0.058, 11.249], [7.516, 4.09, 8.668], [6.602, 2.59, 14.945], [2.828, 7.73, 5.442], [3.059, 2.506, 7.27], [2.815, 0.906, 7.5], [5.556, 8.809, 9.568], [1.748, 7.764, 20.009], [5.711, 5.234, 18.919], [1.016, 5.716, 18.337], [8.732, 8.04, 19.955], [0.01, 5.459, 23.192], [6.819, 10.294, 18.241], [7.147, 6.681, 15.648], [0.014, 6.91, 19.559], [1.761, 8.123, 22.088], [7.009, 5.459, 23.192], [5.382, 7.958, 19.763], [-0.416, 2.424, 17.973], [7.01, 6.712, 21.609], [1.809, 2.746, 19.982], [8.759, 8.123, 22.09], [4.101, 0.004, 18.012], [7.007, 3.988, 21.804], [5.256, 2.872, 22.094], [0.008, 9.238, 21.805], [8.758, 4.311, 23.62], [7.01, 0.207, 23.198], [7.007, 1.461, 21.617], [9.536, 10.278, 16.67], [0.009, 0.206, 23.199], [5.264, 9.56, 23.62], [1.759, 4.309, 23.622], [3.376, 1.607, 19.231], [-0.139, 8.025, 17.871], [7.012, 9.24, 21.801], [5.218, 5.753, 15.501], [3.839, 7.254, 15.298], [5.806, 8.378, 15.745], [5.254, 1.504, 23.571], [8.672, 2.762, 20.009], [1.757, 6.752, 23.56], [8.656, 9.264, 18.141], [5.259, 6.754, 23.562], [3.508, 5.459, 23.19], [8.717, 3.956, 18.131], [3.506, 3.986, 21.802], [8.757, 9.558, 23.623], [8.76, 1.502, 23.571], [1.711, 4.867, 13.753], [9.874, 4.487, 16.635], [7.005, 6.552, 19.487], [1.756, 1.499, 23.573], [0.16, 6.35, 16.514], [5.256, 4.314, 23.616], [5.348, 8.878, 17.901], [5.244, 2.115, 19.9], [2.228, 4.34, 15.743], [1.757, 2.869, 22.097], [0.009, 6.711, 21.607], [3.509, 6.712, 21.607], [1.761, 9.557, 23.618], [2.956, 3.786, 12.352], [8.761, 6.752, 23.564], [8.812, 5.54, 19.35], [7.448, 5.135, 16.825], [0.009, 1.459, 21.615], [1.664, 0.318, 19.133], [0.809, 10.027, 14.631], [8.757, 2.871, 22.096], [0.126, 1.471, 19.562], [3.506, 1.46, 21.615], [5.262, 8.123, 22.088], [8.993, 0.217, 19.478], [3.511, 0.206, 23.198], [3.514, 9.239, 21.804], [7.983, 5.932, 13.853], [7.139, 1.442, 19.436], [0.009, 3.986, 21.805], [7.143, 2.663, 17.847], [9.343, 9.438, 14.622], [0.005, 5.647, 14.607], [1.803, 7.238, 15.821], [6.884, 1.846, 12.449], [4.175, 2.588, 15.467], [3.528, 9.16, 14.621], [2.901, 6.492, 13.472], [4.984, 0.665, 14.388], [-0.175, 2.084, 15.644], [3.37, 5.912, 19.204], [7.184, 7.7, 17.788], [5.736, 3.833, 16.621], [1.955, 9.127, 12.808], [3.669, 3.307, 17.849], [1.829, 9.563, 17.009], [1.362, 2.734, 13.864], [3.15, 0.998, 12.783], [4.219, 5.348, 10.875], [3.784, 7.669, 17.368]]}, "run_times": ["melt and quench of 2 cells with the learned potential PET-MAD, 64 runs (164 atoms): 3,224 to 7,169 s each on 4 vCPUs (AMD EPYC, Intel Xeon).", "r²SCAN relaxation, 128 runs (164 atoms): 343 to 2,541 s each on 16 vCPUs (AMD EPYC, Intel Xeon).", "HSE06 single point, 4 runs (164 atoms): 760 to 2,092 s each on 16 vCPUs (AMD EPYC, Intel Xeon)."]}